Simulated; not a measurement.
{"formula": "LiCuF3", "space_group": "Cc", "property": "band gap", "method": {"name": "HSE06, without phonons or spin–orbit coupling", "program": "dft", "known_error": "In our tests on 44 magnetic insulators of 3d metals, HSE06 missed the measured gap, mostly an edge of absorption, by 0.7 eV on average, and was usually too wide."}, "notes": ["Whether the gap is direct is judged in the zone of the magnetic cell, which is twice as large as the crystal's primitive cell and folds its bands.", "Excitations within a partly filled d shell can absorb light far below this gap.", "The remaining notes are on the crystal's structure and ground state.", "r²SCAN can choose the wrong magnetic order, or give one to a crystal that really has none."], "caution": "The crystal's structure or ground state is in some doubt; see the notes after the results.", "values": {"band_gap_eV": 4.69, "gap_type": "indirect, but nearly direct", "least_direct_gap_eV": 4.72, "sizes_of_the_largest_moments_within_atomic_spheres_μB": {"Cu": 0.82}}, "structure": {"cell": {"a": 8.845, "b": 5.041, "c": 5.779, "beta": 126.29}, "sites": [["Li", "4a", 0, 0.2365, 0], ["Cu", "4a", 0.195, 0.2547, 0.6091], ["F", "4a", 0.1046, 0.0344, 0.8484], ["F", "4a", 0.2573, 0.4217, 0.3088], ["F", "4a", 0.4433, 0.0941, 0.8433]], "relaxed_in": "r²SCAN", "starting_structure": "a calculated one from the Alexandria database"}, "ground_state": {"method": "r²SCAN", "program": "dft", "energy_above_hull_meV_per_atom": 17, "band_gap_eV": 1.38, "magnetic_order": "antiferromagnetic"}, "notes_on_the_results": {"notes": ["The remaining notes are on the crystal's structure and ground state.", "The crystal's relaxation began in space group R3c with 10 atoms in the primitive cell, and didn't keep that symmetry.", "Against the structure on which the magnetic orders were first compared, the lowest one's relaxation strains the crystal by up to 6.3% and shifts atoms by up to 0.17 Å."]}, "run_times": {"this_property": ["HSE06 single point with band energies (20 atoms, 36 k-points, bands at 9 k-points, spin-polarised): 36 s on 16 vCPUs (AMD EPYC)."]}}